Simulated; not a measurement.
{"formula": "Gd3WO6(BO3)", "space_group": "P6_3", "property": "shifts of the vibrations at Γ with pressure", "method": {"name": "harmonic modes at Γ, from force constants by displacements in r²SCAN, in cells with 2% less and more volume, with the shape and atoms relaxed, in the same magnetic order", "program": "The DFT code, with our own scripts for the modes and their slopes", "known_error": "We haven't tested a magnet's slopes against measurement, but in 14 insulators without moments, half of 62 measured slopes, all under 10 cm⁻¹ per GPa, were met within 0.4."}, "notes": ["A Grüneisen parameter is −d ln ν/d ln V, and a slope is that times the frequency over the bulk modulus, both at zero pressure and 0 K.", "In our tests, two codes' Grüneisen parameters differed by up to 0.15 for lines above 170 cm⁻¹, and mostly by up to 0.4 for those from 90 to 150, and none under 90 was compared. For a line near 90 cm⁻¹ that pressure softens fast, they were −5.9 and −4.4.", "Polar modes are taken at their transverse frequencies.", "The magnetic order lowers the symmetry, and so splits some lines. Their means are given.", "The values leave out spin–orbit coupling.", "The remaining notes are on the crystal's structure and ground state.", "In a wide-gap oxide of Ti, V, Nb, Ta, Mo or W, the gap in r²SCAN is typically 0 to 15% below the measured edge of absorption, by our tests.", "r²SCAN can choose the wrong magnetic order, or give one to a crystal that really has none."], "caution": "The crystal's structure or ground state is in some doubt; see the notes after the results.", "structure": {"cell": {"a": 8.555, "c": 5.414}, "sites": [["Gd", "6c", 0.083, 0.3583, 0], ["W", "2b", "1/3", "2/3", 0.4585], ["B", "2a", 0, 0, 0.3376], ["O", "6c", 0.0507, 0.1793, 0.3465], ["O", "6c", 0.1353, 0.619, 0.2282], ["O", "6c", 0.1988, 0.7312, 0.6648]], "relaxed_in": "r²SCAN", "starting_structure": "a calculated one from the Materials Project"}, "values": {"highest_mode_slope_cm-1_per_GPa": 3.5, "highest_mode_gruneisen_parameter": 0.35, "least_gruneisen_parameter_of_modes_from_50_cm-1": -0.16, "modes": [{"frequency_cm-1": 89, "symmetry": "A", "allowed_in": "Raman and infrared", "gruneisen_parameter": 1.9, "slope_cm-1_per_GPa": 1.2, "kinetic_energy_and_motion": "Gd 78%, O 21%"}, {"frequency_cm-1": 94, "symmetry": "B", "allowed_in": "neither Raman nor infrared", "gruneisen_parameter": 2.3, "slope_cm-1_per_GPa": 1.6, "kinetic_energy_and_motion": "Gd 50%, W 41%"}, {"frequency_cm-1": 95, "symmetry": "E2", "allowed_in": "Raman", "gruneisen_parameter": 2.7, "slope_cm-1_per_GPa": 1.9, "kinetic_energy_and_motion": "Gd 72%, W 24%"}, {"frequency_cm-1": 96, "symmetry": "E1", "allowed_in": "Raman and infrared", "gruneisen_parameter": 0.6, "slope_cm-1_per_GPa": 0.4, "kinetic_energy_and_motion": "Gd 79%, O 17%"}, {"frequency_cm-1": 102, "symmetry": "B", "allowed_in": "neither Raman nor infrared", "gruneisen_parameter": 2.6, "slope_cm-1_per_GPa": 2.0, "kinetic_energy_and_motion": "Gd 66%, W 18%, O 16%"}, {"frequency_cm-1": 109, "symmetry": "E2", "allowed_in": "Raman", "gruneisen_parameter": 1.5, "slope_cm-1_per_GPa": 1.3, "kinetic_energy_and_motion": "Gd 81%"}, {"frequency_cm-1": 120, "symmetry": "B", "allowed_in": "neither Raman nor infrared", "gruneisen_parameter": 1.2, "slope_cm-1_per_GPa": 1.1, "kinetic_energy_and_motion": "Gd 50%, O 49%"}, {"frequency_cm-1": 121, "symmetry": "E1", "allowed_in": "Raman and infrared", "gruneisen_parameter": 2.5, "slope_cm-1_per_GPa": 2.3, "kinetic_energy_and_motion": "Gd 95%"}, {"frequency_cm-1": 128, "symmetry": "A", "allowed_in": "Raman and infrared", "gruneisen_parameter": 2.3, "slope_cm-1_per_GPa": 2.2, "kinetic_energy_and_motion": "Gd 52%, O 33%"}, {"frequency_cm-1": 134, "symmetry": "E2", "allowed_in": "Raman", "gruneisen_parameter": 1.4, "slope_cm-1_per_GPa": 1.4, "kinetic_energy_and_motion": "Gd 82%"}, {"frequency_cm-1": 150, "symmetry": "A", "allowed_in": "Raman and infrared", "gruneisen_parameter": 2.5, "slope_cm-1_per_GPa": 2.8, "kinetic_energy_and_motion": "O 71%, Gd 21%"}, {"frequency_cm-1": 155, "symmetry": "E1", "allowed_in": "Raman and infrared", "gruneisen_parameter": 1.5, "slope_cm-1_per_GPa": 1.7, "kinetic_energy_and_motion": "Gd 36%, W 35%, O 29%"}, {"frequency_cm-1": 173, "symmetry": "E2", "allowed_in": "Raman", "gruneisen_parameter": 1.55, "slope_cm-1_per_GPa": 2.0, "kinetic_energy_and_motion": "Gd 46%, O 27%, W 26%"}, {"frequency_cm-1": 183, "symmetry": "B", "allowed_in": "neither Raman nor infrared", "gruneisen_parameter": 1.61, "slope_cm-1_per_GPa": 2.2, "kinetic_energy_and_motion": "Gd 91%"}, {"frequency_cm-1": 183, "symmetry": "A", "allowed_in": "Raman and infrared", "gruneisen_parameter": 1.81, "slope_cm-1_per_GPa": 2.5, "kinetic_energy_and_motion": "Gd 50%, O 29%, W 20%"}, {"frequency_cm-1": 207, "symmetry": "E1", "allowed_in": "Raman and infrared", "gruneisen_parameter": 1.74, "slope_cm-1_per_GPa": 2.7, "kinetic_energy_and_motion": "O 73%"}, {"frequency_cm-1": 208, "symmetry": "E2", "allowed_in": "Raman", "gruneisen_parameter": 1.35, "slope_cm-1_per_GPa": 2.1, "kinetic_energy_and_motion": "O 76%"}, {"frequency_cm-1": 224, "symmetry": "A", "allowed_in": "Raman and infrared", "gruneisen_parameter": 1.63, "slope_cm-1_per_GPa": 2.7, "kinetic_energy_and_motion": "O 55%, Gd 28%, W 16%"}, {"frequency_cm-1": 246, "symmetry": "E2", "allowed_in": "Raman", "gruneisen_parameter": 2.17, "slope_cm-1_per_GPa": 4.0, "kinetic_energy_and_motion": "O 84%; shifts BO₃ groups"}, {"frequency_cm-1": 247, "symmetry": "B", "allowed_in": "neither Raman nor infrared", "gruneisen_parameter": 2.29, "slope_cm-1_per_GPa": 4.2, "kinetic_energy_and_motion": "O 68%, Gd 23%"}, {"frequency_cm-1": 253, "symmetry": "E1", "allowed_in": "Raman and infrared", "gruneisen_parameter": 1.24, "slope_cm-1_per_GPa": 2.4, "kinetic_energy_and_motion": "O 79%"}, {"frequency_cm-1": 254, "symmetry": "A", "allowed_in": "Raman and infrared", "gruneisen_parameter": 1.17, "slope_cm-1_per_GPa": 2.2, "kinetic_energy_and_motion": "O 79%"}, {"frequency_cm-1": 256, "symmetry": "B", "allowed_in": "neither Raman nor infrared", "gruneisen_parameter": 2.16, "slope_cm-1_per_GPa": 4.1, "kinetic_energy_and_motion": "O 74%"}, {"frequency_cm-1": 290, "symmetry": "E1", "allowed_in": "Raman and infrared", "gruneisen_parameter": 1.47, "slope_cm-1_per_GPa": 3.2, "kinetic_energy_and_motion": "O 90%"}, {"frequency_cm-1": 292, "symmetry": "B", "allowed_in": "neither Raman nor infrared", "gruneisen_parameter": 1.94, "slope_cm-1_per_GPa": 4.2, "kinetic_energy_and_motion": "O 93%"}, {"frequency_cm-1": 293, "symmetry": "E2", "allowed_in": "Raman", "gruneisen_parameter": 1.61, "slope_cm-1_per_GPa": 3.5, "kinetic_energy_and_motion": "O 93%"}, {"frequency_cm-1": 299, "symmetry": "A", "allowed_in": "Raman and infrared", "gruneisen_parameter": 2.42, "slope_cm-1_per_GPa": 5.4, "kinetic_energy_and_motion": "O 90%"}, {"frequency_cm-1": 308, "symmetry": "E1", "allowed_in": "Raman and infrared", "gruneisen_parameter": 1.19, "slope_cm-1_per_GPa": 2.7, "kinetic_energy_and_motion": "O 93%"}, {"frequency_cm-1": 361, "symmetry": "E2", "allowed_in": "Raman", "gruneisen_parameter": 0.59, "slope_cm-1_per_GPa": 1.6, "kinetic_energy_and_motion": "O 98%; turns BO₃ groups"}, {"frequency_cm-1": 362, "symmetry": "B", "allowed_in": "neither Raman nor infrared", "gruneisen_parameter": 0.89, "slope_cm-1_per_GPa": 2.4, "kinetic_energy_and_motion": "O 80%, B 18%; shifts BO₃ groups"}, {"frequency_cm-1": 379, "symmetry": "A", "allowed_in": "Raman and infrared", "gruneisen_parameter": 1.43, "slope_cm-1_per_GPa": 4.0, "kinetic_energy_and_motion": "O 86%"}, {"frequency_cm-1": 386, "symmetry": "B", "allowed_in": "neither Raman nor infrared", "gruneisen_parameter": 1.11, "slope_cm-1_per_GPa": 3.2, "kinetic_energy_and_motion": "O 86%"}, {"frequency_cm-1": 393, "symmetry": "E1", "allowed_in": "Raman and infrared", "gruneisen_parameter": 1.53, "slope_cm-1_per_GPa": 4.5, "kinetic_energy_and_motion": "O 90%"}, {"frequency_cm-1": 431, "symmetry": "E2", "allowed_in": "Raman", "gruneisen_parameter": 1.1, "slope_cm-1_per_GPa": 3.6, "kinetic_energy_and_motion": "O 94%"}, {"frequency_cm-1": 491, "symmetry": "E1", "allowed_in": "Raman and infrared", "gruneisen_parameter": 0.94, "slope_cm-1_per_GPa": 3.5, "kinetic_energy_and_motion": "O 97%"}, {"frequency_cm-1": 493, "symmetry": "E2", "allowed_in": "Raman", "gruneisen_parameter": 0.95, "slope_cm-1_per_GPa": 3.5, "kinetic_energy_and_motion": "O 95%"}, {"frequency_cm-1": 538, "symmetry": "A", "allowed_in": "Raman and infrared", "gruneisen_parameter": 1.07, "slope_cm-1_per_GPa": 4.3, "kinetic_energy_and_motion": "O 99%"}, {"frequency_cm-1": 551, "symmetry": "E2", "allowed_in": "Raman", "gruneisen_parameter": 0.86, "slope_cm-1_per_GPa": 3.5, "kinetic_energy_and_motion": "O 99%"}, {"frequency_cm-1": 558, "symmetry": "E1", "allowed_in": "Raman and infrared", "gruneisen_parameter": 0.86, "slope_cm-1_per_GPa": 3.6, "kinetic_energy_and_motion": "O 99%"}, {"frequency_cm-1": 565, "symmetry": "A", "allowed_in": "Raman and infrared", "gruneisen_parameter": 0.98, "slope_cm-1_per_GPa": 4.2, "kinetic_energy_and_motion": "O 98%; stretches W–O"}, {"frequency_cm-1": 572, "symmetry": "B", "allowed_in": "neither Raman nor infrared", "gruneisen_parameter": 0.75, "slope_cm-1_per_GPa": 3.2, "kinetic_energy_and_motion": "O 97%; stretches W–O"}, {"frequency_cm-1": 594, "symmetry": "E2", "allowed_in": "Raman", "gruneisen_parameter": 0.55, "slope_cm-1_per_GPa": 2.4, "kinetic_energy_and_motion": "O 92%; bends BO₃ groups"}, {"frequency_cm-1": 594, "symmetry": "B", "allowed_in": "neither Raman nor infrared", "gruneisen_parameter": 1.13, "slope_cm-1_per_GPa": 5.0, "kinetic_energy_and_motion": "O 98%"}, {"frequency_cm-1": 610, "symmetry": "E1", "allowed_in": "Raman and infrared", "gruneisen_parameter": 0.45, "slope_cm-1_per_GPa": 2.0, "kinetic_energy_and_motion": "O 91%; bends BO₃ groups"}, {"frequency_cm-1": 676, "symmetry": "A", "allowed_in": "Raman and infrared", "gruneisen_parameter": -0.16, "slope_cm-1_per_GPa": -0.8, "kinetic_energy_and_motion": "B 79%, O 21%; bends BO₃ groups"}, {"frequency_cm-1": 680, "symmetry": "E2", "allowed_in": "Raman", "gruneisen_parameter": 0.92, "slope_cm-1_per_GPa": 4.7, "kinetic_energy_and_motion": "O 93%; stretches W–O"}, {"frequency_cm-1": 690, "symmetry": "E1", "allowed_in": "Raman and infrared", "gruneisen_parameter": 1.0, "slope_cm-1_per_GPa": 5.2, "kinetic_energy_and_motion": "O 95%; stretches W–O"}, {"frequency_cm-1": 785, "symmetry": "B", "allowed_in": "neither Raman nor infrared", "gruneisen_parameter": 0.02, "slope_cm-1_per_GPa": 0.1, "kinetic_energy_and_motion": "B 79%, O 21%; bends BO₃ groups"}, {"frequency_cm-1": 824, "symmetry": "B", "allowed_in": "neither Raman nor infrared", "gruneisen_parameter": 0.7, "slope_cm-1_per_GPa": 4.3, "kinetic_energy_and_motion": "O 99%; stretches W–O"}, {"frequency_cm-1": 829, "symmetry": "A", "allowed_in": "Raman and infrared", "gruneisen_parameter": 0.73, "slope_cm-1_per_GPa": 4.5, "kinetic_energy_and_motion": "O 99%; stretches W–O"}, {"frequency_cm-1": 942, "symmetry": "B", "allowed_in": "neither Raman nor infrared", "gruneisen_parameter": 0.22, "slope_cm-1_per_GPa": 1.5, "kinetic_energy_and_motion": "O 100%; stretches B–O symmetrically"}, {"frequency_cm-1": 952, "symmetry": "A", "allowed_in": "Raman and infrared", "gruneisen_parameter": 0.21, "slope_cm-1_per_GPa": 1.5, "kinetic_energy_and_motion": "O 100%; stretches B–O symmetrically"}, {"frequency_cm-1": 1276, "symmetry": "E2", "allowed_in": "Raman", "gruneisen_parameter": 0.35, "slope_cm-1_per_GPa": 3.4, "kinetic_energy_and_motion": "B 72%, O 27%; stretches B–O antisymmetrically"}, {"frequency_cm-1": 1328, "symmetry": "E1", "allowed_in": "Raman and infrared", "gruneisen_parameter": 0.35, "slope_cm-1_per_GPa": 3.5, "kinetic_energy_and_motion": "B 74%, O 26%; stretches B–O antisymmetrically"}], "bulk_modulus_GPa": 134, "percent_change_of_axes_for_1_percent_of_volume": {"a": 0.34, "c": 0.32}}, "ground_state": {"method": "r²SCAN", "program": "dft", "energy_above_hull_meV_per_atom": 0, "magnetic_order": "ferrimagnetic", "kind_of_order_is_decided_in_this_method": false}, "notes_on_the_results": {"notes": ["A separate calculation of its harmonic spectrum, by frozen waves, found no imaginary mode at its own wavevectors.", "The remaining notes are on the crystal's structure and ground state.", "The magnetic order is undecided, since the lowest states are too close to rank with confidence.", "The gap depends on the order: in r²SCAN and on the same k-points, another state, with opposed spins and no net moment, has a gap that is 0.07 eV wider."]}, "run_times": {"this_property": ["r²SCAN relaxation in a fixed cell, 7 runs (28 atoms, 175 k-points, spin-polarised): from 2.6 min (4 steps) to 3.9 min (5 steps) on 16 vCPUs (AMD EPYC), summing to 23 min.", "r²SCAN finite-difference Γ-point phonons with their ground state, 3 runs (28 atoms, 32 k-points, spin-polarised): 18 to 28 min each on 16 vCPUs, summing to 73 min.", "Together these used 26 vCPU-hours."]}}